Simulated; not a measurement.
{"formula": "Co2RhTa4Se12", "space_group": "C2/m", "property": "electric field gradients and quadrupole couplings", "method": {"name": "r²SCAN+rVV10", "program": "dft", "known_error": "In our tests on 74 crystals, 83 quadrupole couplings of various elements lay typically 10% from the measured ones, and within 25% four times in five, though small ones can be far off."}, "notes": ["The gradients are for atoms at rest. Vzz is the tensor's principal value of largest size. A coupling is the size of eQVzz/h, for the isotope's tabulated quadrupole moment Q (Stone, IAEA, INDC(NDS)-0833, 2021). A site's number counts its element's sites in the structure's order.", "Spin–orbit coupling is left out, which can move the gradients at and beside Ta. In our tests it moved some heavy elements' by next to nothing, and Bi's in Bi₂Se₃ by over half.", "The remaining notes are on the crystal's structure and ground state.", "r²SCAN puts the magnetic metals Cr, Fe and Co too low in energy beside many of their compounds, so this crystal's energy above the hull may be too high."], "values": {"sites": {"Co": {"Vzz_1e21_V_per_m2": -5.23, "asymmetry": 0.49, "Vzz_axis": "at 24° to its shortest bond (to Se)", "isotope": "59Co", "quadrupole_coupling_size_MHz": 53.1, "highest_NQR_line_MHz": 11.1}, "Rh": {"Vzz_1e21_V_per_m2": 8.94, "asymmetry": 0.8}, "Ta1": {"Vzz_1e21_V_per_m2": -11.3, "asymmetry": 0.74, "isotope": "181Ta", "quadrupole_coupling_size_MHz": 867, "highest_NQR_line_MHz": 175}, "Ta2": {"Vzz_1e21_V_per_m2": -21.2, "asymmetry": 0.58, "isotope": "181Ta", "quadrupole_coupling_size_MHz": 1624, "highest_NQR_line_MHz": 336}, "Se1": {"Vzz_1e21_V_per_m2": -8.53, "asymmetry": 0.42}, "Se2": {"Vzz_1e21_V_per_m2": -6.07, "asymmetry": 0.67}, "Se3": {"Vzz_1e21_V_per_m2": -10.9, "asymmetry": 0.14}, "Se4": {"Vzz_1e21_V_per_m2": -17.9, "asymmetry": 0.28}, "Se5": {"Vzz_1e21_V_per_m2": 14.1, "asymmetry": 0.43}, "Se6": {"Vzz_1e21_V_per_m2": 8.62, "asymmetry": 0.72}}}, "structure": {"cell": {"a": 13.209, "b": 3.382, "c": 19.196, "beta": 110.21}, "sites": [["Co", "4i", 0.2308, 0, 0.2832], ["Rh", "2a", 0, 0, 0], ["Ta", "4i", 0.2549, 0, 0.5951], ["Ta", "4i", 0.3775, 0, 0.8528], ["Se", "4i", 0.0362, 0, 0.8846], ["Se", "4i", 0.1312, 0, 0.4493], ["Se", "4i", 0.1925, 0, 0.0719], ["Se", "4i", 0.1863, 0, 0.7643], ["Se", "4i", 0.3813, 0, 0.3948], ["Se", "4i", 0.4, 0, 0.7215]], "relaxed_in": "r²SCAN+rVV10", "starting_structure": "a calculated one from the Open Quantum Materials Database"}, "ground_state": {"method": "r²SCAN+rVV10", "program": "dft", "energy_above_hull_meV_per_atom": 9, "magnetic_order": "none"}, "notes_on_the_results": {"notes": ["By Löwdin's projections, Co's d orbitals hold 7.90 electrons, and dxy + dx²−y² − (dxz + dyz)/2 − dz² is −0.21, with z along the axis of Vzz. These counts move charge from anions to cations, so they compare only between sites with like neighbours, and to about 0.03 electron. A positive imbalance makes Vzz more positive, but uneven p orbitals, which aren't counted, often outweigh it.", "At Rh, Ta1, Ta2, Se1, Se2, Se3, Se4, Se5 and Se6, a coarser mesh of k-points may change the gradient by up to a quarter, or by 0.04 × 10²¹ V/m² where it is small."]}, "run_times": {"this_property": ["r²SCAN+rVV10 single point with electric field gradients, 2 runs (19 atoms): 28 s (216 k-points) and 51 s (480 k-points) on 16 vCPUs (AMD EPYC).", "r²SCAN+rVV10 single point (19 atoms, 216 k-points): 41 s on 16 vCPUs (AMD EPYC).", "Together these used 32 vCPU-minutes."]}}